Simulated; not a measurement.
{"formula": "Cd3Ga2Cl8", "space_group": "C2/m", "property": "effective masses", "method": {"name": "r²SCAN+rVV10 without spin–orbit coupling or phonons, as the bare bands' conductivity masses, averaged over each edge's carriers at 300 K", "program": "The DFT code and BoltzTraP2 26.3.1", "known_error": "In our tests against HSE06 with spin–orbit coupling, r²SCAN's mean masses were 8% off for the electrons of 12 semiconductors and 13% off for the holes of nine, which were mostly too light."}, "notes": ["The layers lie in the bc plane.", "A carrier's mass is the harmonic mean over directions.", "The distance to the next band is the least at one k-point, among the states within 0.1 eV of the edge.", "Coordinates of k are in the reciprocal axes of the conventional cell.", "The remaining notes are on the crystal's structure and ground state.", "The gap of a halide in r²SCAN+rVV10 is typically 25 to 35% too narrow, by our tests."], "values": {"electron_mass_mₑ": 0.69, "electron_masses_by_direction_mₑ": {"at 19° from the normal to the ab plane": 0.56, "along b": 0.67, "at 19° from a": 0.92}, "electron_mass_within_layers_mₑ": 0.62, "electron_density_of_states_mass_mₑ": 0.7, "effective_density_of_conduction_states_at_300_K_per_cm3": 1.5e+19, "conduction_bottom_at": "zone-boundary point k = (0, 0, 0.5)", "distance_to_the_next_conduction_band_eV": 0.51, "hole_mass_mₑ": 1.8, "hole_masses_by_direction_mₑ": {"at 2° from [101]": 1.3, "along b": 2.1, "at 23° from c": 2.3}, "hole_mass_within_layers_mₑ": 2.1, "hole_density_of_states_mass_mₑ": 5.0, "effective_density_of_valence_states_at_300_K_per_cm3": 2.8e+20, "valence_top_at": "near k = (0.76, 0.32, −0.36)", "distance_to_the_next_valence_band_eV": 0.09}, "structure": {"cell": {"a": 13.896, "b": 7.727, "c": 6.608, "beta": 90.26}, "sites": [["Cd", "2a", 0, 0, 0], ["Cd", "4h", 0, 0.2555, 0.5], ["Ga", "4i", 0.2863, 0, 0.9911], ["Cl", "4i", 0.1044, 0, 0.3367], ["Cl", "4i", 0.3885, 0, 0.641], ["Cl", "8j", 0.1048, 0.24, 0.8289]], "relaxed_in": "r²SCAN+rVV10", "starting_structure": "a calculated one from the Alexandria database"}, "ground_state": {"method": "r²SCAN+rVV10", "program": "dft", "energy_above_hull_meV_per_atom": 86, "magnetic_order": "none"}, "run_times": {"this_property": ["r²SCAN+rVV10 single point with band energies, 6 runs (13 atoms, 30 k-points): from 8 s (bands at 33 k-points) to 30 s (bands at 48 k-points) on 16 vCPUs (Intel Xeon), summing to 2.3 min.", "r²SCAN+rVV10 single point with band energies (13 atoms, 30 k-points, bands at 1 k-point): 18 s on 4 vCPUs (Intel Xeon).", "BoltzTraP2, band interpolation and Boltzmann transport (13 atoms, 3 bands, 572 irreducible k-points): 15 s on 4 vCPUs (AMD EPYC).", "Together these used 39 vCPU-minutes."]}}